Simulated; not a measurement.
{"formula": "Sc4C2P", "space_group": "Cmcm", "property": "orbital make-up of the electronic states", "method": {"name": "r²SCAN, with Löwdin's projections of the states", "program": "our DFT code", "known_error": "In our tests on 61 crystals, our DFT code and VASP agreed within 0.05 eV on a centre and 1 point on a share nine times in ten, but another choice of orbitals often changes a share by 10 to 60% of itself, and typically moves a centre by 0.1 eV, or by 0.3 for an early metal's d and 0.7 for a metal's p."}, "notes": ["Our DFT code projects the states on free atoms' orbitals, made orthogonal by Löwdin's method, and our own script averages over energy, so counts and shares are approximate.", "A shell's centre is the mean energy of the middle 80% of its filled states, over all its element's atoms, and its marks are the means around their 10% and 90% points. Its count includes its share of the bonds, so a formally empty shell has one too.", "Energies are from the Fermi level, and states are counted down to −17 eV. A shell may have gaps between its marks, so its centre is a mean and needn't be a level. Weight in a distant band can pull a mark far out, and the centre too.", "Densities of states are of both spins, and are converged to about 5%, except beside narrow peaks and in dips. Those at the Fermi level are averaged over about 0.1 eV, so beside a steep edge they take in its tail.", "The rest of the states lies in shells that aren't named, such as most elements' outer s, or in no orbital, as between the atoms. Most metals' empty p shells aren't projected on, so their neighbours' counts and shares take in part of that weight.", "The d shell of Sc is wide enough to take in part of the neighbours' states, so its weight in the filled states and at the Fermi level can be too high.", "The remaining notes are on the crystal's structure and ground state.", "r²SCAN can give a metal moments that are too large, or that the real one lacks, and can choose the wrong order."], "caution": "The crystal's structure or ground state is in some doubt; see the notes after the results.", "values": {"filled_shells": {"Sc 3d": {"electrons_per_atom": 1.7, "centre_eV": null, "lower_mark_eV": null, "upper_mark_eV": -0.8}, "C 2p": {"electrons_per_atom": 3.5, "centre_eV": -2.05, "lower_mark_eV": -3.5, "upper_mark_eV": -1.2}, "P 3p": {"electrons_per_atom": 4.1, "centre_eV": -3.28, "lower_mark_eV": -4.5, "upper_mark_eV": -1.6}}, "states_at_the_fermi_level_per_eV_per_atom": 0.16, "mean_states_per_eV_per_atom_in_ranges_from_the_fermi_level": {"−1.5 to 0 eV": 0.38, "−0.3 to 0 eV": 0.082, "0 to 0.3 eV": 0.32, "0 to 1.5 eV": 0.44}, "shares_at_the_fermi_level_percent": {"Sc 3d": 86, "C 2p": 5, "P 3p": 3, "the rest": 6}, "states_at_the_fermi_level_per_eV_per_atom_of_its_element": {"Sc 3d": 0.24, "C 2p": 0.028, "P 3p": 0.034}}, "structure": {"cell": {"a": 3.46, "b": 11.111, "c": 11.426}, "sites": [["Sc", "4a", 0, 0, 0], ["Sc", "4c", 0, 0.4368, 0.25], ["Sc", "8f", 0, 0.264, 0.6082], ["C", "8f", 0, 0.3659, 0.0605], ["P", "4c", 0, 0.1119, 0.25]], "relaxed_in": "r²SCAN", "starting_structure": "a calculated one from the Open Quantum Materials Database"}, "ground_state": {"method": "r²SCAN", "program": "our DFT code", "energy_above_hull_meV_per_atom": 0, "magnetic_order": "antiferromagnetic", "kind_of_order_is_decided_in_this_method": false}, "notes_on_the_results": {"notes": ["Part of Sc 3d lies far down, among the s bands, which pull its lower mark down to −7.6 eV, and can pull its centre too, which comes out at −2.47 eV, so neither is given as a value.", "Within 1.5 eV of the Fermi level the density of states, per eV and atom and averaged over about 0.1 eV, is highest (0.91) at −1.35 eV. It stays above half of that from −2.98 to −1.07 eV, which reaches beyond those 1.5 eV. Within 1.5 eV of the Fermi level it is lowest (0.073) at −0.15 eV.", "The remaining notes are on the crystal's structure and ground state.", "The magnetic order is undecided, since the lowest states are too close to rank with confidence."]}, "run_times": {"this_property": ["Our DFT code, r²SCAN single point with density of states (14 atoms, 363 k-points, 2,400-point k-mesh for the density of states, spin-polarised): 3.4 min on 16 vCPUs (AMD EPYC)."]}}